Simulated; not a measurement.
{"film": "amorphous In–Ga–Zn oxide (In:Ga:Zn = 2:1:1)", "defect": "two H in an oxygen vacancy", "series": "Pairs of H in oxygen vacancies in amorphous In–Ga–Zn oxide (In:Ga:Zn = 2:1:1), from site to site", "method": "Plane-wave PAW DFT in our DFT code, at the one k-point (¼, ¼, ¼) and at the film's own fixed lattice. r²SCAN found the structures, with the middle of a smooth cutoff at 330 eV in the searches and then at 540 eV. HSE06, DD-PBE0 and HISS are single points at those structures, at 510 eV. DD-PBE0 has 1/ε∞ = 0.267 of exact exchange, by the film's calculated ε∞, and HISS is a double range-separated hybrid. An even number of electrons was relaxed without spin, and then tested for a lower magnetic state in r²SCAN, but in the hybrids only at saddles with a narrow gap. \"HSE06, relaxed\" is no single point, but has each structure converged again in HSE06. At each charge DFT relaxed starting structures about the site, and for a full shell that stayed there a learned potential proposed more. The lowest form at the site was taken, which needn't be the lowest in the cell. Where hops were searched, it then settled, step by step, into any lower minimum that it reaches with its electrons kept, either over less than 0.2 eV or, if that minimum is no hop away, by a way no higher than its lowest hop. Values are for the settled form unless they say otherwise. At charge 0 only forms with both H on metals were searched, and others may lie lower. At +2, which was searched less widely, the pair is H₂, or one H on metal with a hydroxyl near it. A formation energy has the Fermi level at the conduction edge, counts O from ½O₂ and H from ½H₂ at rest, and has Kumagai and Oba's correction for a charge's images. A level (q/q′) is the Fermi level at which those charges tie. Levels are counted from the same method's conduction edge in the perfect cell, with its atoms at rest, so a negative one is in the gap and a positive one in the band. That edge is at Γ, from a 2×2×2 mesh. Electrons that spread over more than a quarter of the atoms are the band's, and give no value. Atoms' shares and charges, lengths and harmonic wavenumbers are r²SCAN's. A free energy adds the ideal gas and three modes for each atom that comes or goes, and no other change in the film's vibrations or edges. To see whether the glass itself had relaxed, each full shell's form was undone, with any missing O put back in the best of up to 25 holes. A form one hop away wasn't, and may include such a gain. It's the end of one of the lowest few hops, and others may end lower. In, Ga and Zn count as bonded to O within 2.65, 2.35 and 2.5 Å, and to H within 2.45, 2.2 and 2.25. A bond to O is broken or made if it passes that by 0.15 Å on both sides. Coordinates are in Å from the O, the vacant site, the H or the middle of two H.", "film's_making": "The film is modelled by 8 cubic, periodic and stoichiometric cells of 171 atoms, with no surface and no hydrogen of their own. A learned potential cooled each from a melt, at 10 K/ps from 1,900 to 700 K, at no pressure. r²SCAN relaxed the cells to zero pressure, though a cube keeps a shear stress of about 1 GPa, and aged them: it put a vacancy (neutral, and +2) or a proton at each O, or a hydride beside each metal atom, relaxed, undid that and relaxed again, and kept any form that was over 0.04 eV lower with no O–O or metal–metal bond. A wider search can still find lower ones. A sputtered or ALD film isn't made so, and its structure may differ.", "known_errors": "At 34 sites r²SCAN's search was repeated with twice the effort and another seed. Of their 60 forms, 49 kept their energy within 0.05 eV. Seven came out lower, by up to 0.4 eV (about 30% of r²SCAN's gap), and four higher, by up to 0.75. Forms in five compositions were relaxed again in cells eight times as large, in r²SCAN at the lower cutoff and with no new search. Some bare vacancies then gave their electrons to the band, and fell by 0.4 to 1.5 eV (30% of r²SCAN's gap or more), so the small cell can hold forms that a film wouldn't. They were all three neutral ones whose filled level lay within 0.3 eV of the conduction edge, three of 13 from there to 0.7, and seven of nine at +1 within 0.6, but none of 13 deeper forms. With electrons kept at the defect, 39 levels moved by 0.05 eV (root mean square; 4% of that gap), and 81 formation energies by 0.06, but 20 others, in which more than five atoms move over 0.5 Å, by 0.18 (15%). At the same structures, 16 r²SCAN levels differed in VASP by 0.04 eV, and 40 formation energies by 0.07 (root mean squares; 3 and 5% of the gap). From each method's conduction edge, 29 levels lay on average 0.57 eV higher in r²SCAN than in the RPA with G₀W₀'s edge, and 0.40 higher in HSE06 (19 and 14% of G₀W₀'s gap). DD-PBE0's and HISS's differed from the RPA's by 2 and 5% of it (root mean squares), though their gaps are 17% wider.", "lab_check": "We found no measured thermodynamic level or formation energy of this defect in an amorphous film, so those and their trends with composition are unchecked. HSE06's gap of amorphous InGaZnO₄ is 21% under measured ones, and DD-PBE0's and HISS's are 8 to 9% over.", "cell": {"atoms": "In36 Ga18 Zn18 O99", "side_Å": 13.07, "film's_density_g/cm³": 6.1}, "site": "cell 1, site 106 (In4), an O that was chosen at random, apart from its cell's others", "that_O_in_the_perfect_film": {"its_metals_(and_how_many_O_each_has)": "In at 2.10 Å (5 O), In at 2.17 Å (6 O), In at 2.19 Å (6 O), In at 2.38 Å (5 O)", "Bader_charge_e": -1.3, "electron's_potential_energy_over_the_mean_at_O_eV": -0.39}, "cell's_gap_eV": {"r²SCAN": 1.39, "HSE06": 2.46, "DD-PBE0": 3.31, "HISS": 3.38, "HSE06, relaxed": 2.52}, "calculated_static_permittivity_in_the_correction": 13.8, "charges": [{"charge": "+2", "starting_structures": "31", "hydrogen_is": "one H on metal and a hydroxyl", "hydrogen": [{"nearest_O_Å": 2.743, "its_metals": "In at 1.88 Å (4 O), In at 2.26 Å (5 O)", "other_H_Å": 3.518, "Bader_charge_e": -0.49}, {"nearest_O_Å": 0.973, "next_O_Å": 2.26, "between_those_O_Å": 2.72, "nearest_O's_metals": "Ga at 1.95 Å (5 O), Ga at 1.99 Å (6 O), Zn at 2.38 Å (5 O)", "other_H_Å": 3.518, "Bader_charge_e": 0.58}], "from_the_chosen_site_Å": 1.77, "film's_change": {"furthest_move": "In by 0.31 Å"}, "atoms_within_3.5_Å_xyz": "H -1.68 -0.36 -0.38; H 1.68 0.36 0.38; In -1.26 1.46 -0.61; O 2.28 0.22 -0.38; O 0.54 2.28 0.02; In -0.56 -2.29 0.67; O 0.31 -2.09 -1.45; O 1.47 -2.02 0.85; O 0.19 1.08 -2.41; O 0.90 0.69 2.49; Ga 2.16 -1.64 -0.94; Ga 1.75 1.83 -1.42; In -0.30 -0.92 -3.01; O -2.25 2.12 1.12; O -0.99 -1.46 2.80; In 2.14 -1.00 2.51; In 0.91 2.66 2.05", "H's_wavenumbers_cm⁻¹": [3598, 1317, 1022, 791, 633, 564], "formation_energy_eV": {"r²SCAN": 2.97, "HSE06": 3.21, "DD-PBE0": 3.96, "HISS": 4.25, "HSE06, relaxed": 3.27}, "of_which_the_images'_correction_in_r²SCAN_eV": 0.39, "to_add_for_a_free_energy_eV": {"for its H, against 0.05 bar of H₂": {"100 °C": 0.72}, "note": "Those two gases can't be in equilibrium together. In H₂, water sets a far lower potential for O, which wasn't calculated."}}, {"charge": "+1", "starting_structures": "2, of which 1 trapped their charge elsewhere in the film and 1 gave electrons to the conduction band", "no_form": "r²SCAN found none here, and the hybrids weren't tried."}, {"charge": "0", "starting_structures": "39", "hydrogen_is": "two H on metals", "hydrogen": [{"nearest_O_Å": 2.392, "its_metals": "In at 1.79 Å (4 O), In at 2.02 Å (5 O)", "other_H_Å": 2.816, "Bader_charge_e": -0.38}, {"nearest_O_Å": 2.943, "its_metals": "In at 1.85 Å (4 O), In at 2.09 Å (5 O)", "other_H_Å": 2.816, "Bader_charge_e": -0.45}], "from_the_chosen_site_Å": 1.41, "film's_change": {"furthest_move": "In by 1.47 Å", "move_over_0.5_Å": "1 In, 5 O and 2 Zn", "bonds_broken": "4 In–O and 1 Zn–O", "bonds_made": "4 In–O and 3 Zn–O"}, "atoms_within_3.5_Å_xyz": "H 0.22 -1.34 0.38; H -0.22 1.34 -0.38; In -2.12 0.46 -0.54; O -1.34 -0.98 -1.86; O -1.96 -0.93 1.25; In 1.95 -1.59 0.78; O 2.32 -0.64 -1.47; O 0.60 0.31 2.95; Zn -1.28 -0.01 2.80; In 0.48 3.03 -0.62; In -0.78 -2.85 1.26; In 1.51 0.55 -2.99", "H's_wavenumbers_cm⁻¹": [1596, 1385, 941, 705, 574, 517], "formation_energy_eV": {"r²SCAN": 4.07, "HSE06": 4.02, "DD-PBE0": 4.04, "HISS": 4.34, "HSE06, relaxed": 4.03}, "a_lower_form_one_hop_away": {"hop": "from two H on metals to one H on metal and a hydroxyl", "barrier_in_r²SCAN_eV": 0.31, "formation_energy_eV": {"r²SCAN": 3.55, "HSE06": 3.45, "DD-PBE0": 3.49, "HISS": 3.92, "HSE06, relaxed": 3.46}}, "to_add_for_a_free_energy_eV": {"note": "Those two gases can't be in equilibrium together. In H₂, water sets a far lower potential for O, which wasn't calculated."}}], "level_(+2/0)_from_the_conduction_edge_eV": {"r²SCAN": 0.55, "HSE06": 0.41, "DD-PBE0": 0.04, "HISS": 0.05, "HSE06, relaxed": 0.38}, "that_level_with_the_lower_forms_one_hop_away_eV": {"r²SCAN": 0.29, "HSE06": 0.12, "DD-PBE0": -0.24, "HISS": -0.16, "HSE06, relaxed": 0.09}, "stable_charge_at_the_conduction_edge,_before_any_hop": {"r²SCAN": "+2", "HSE06": "+2", "DD-PBE0": "+2", "HISS": "+2", "HSE06, relaxed": "+2"}, "those_methods_agree_on_it": true, "formation_energy_of_this_site's_vacancy_with_no_H,_before_any_settling_elsewhere,_by_charge_eV": {"+2": {"r²SCAN": 3.88, "HSE06": 4.29, "DD-PBE0": 5.1, "HISS": 5.67, "HSE06, relaxed": 4.35}, "0": {"r²SCAN": 3.81, "HSE06": 3.58, "DD-PBE0": 3.63, "HISS": 4.06, "HSE06, relaxed": 3.57}}, "energy_of_filling_it_from_H₂,_for_each_H,_with_electrons_at_the_conduction_edge_eV": {"from charge 0 to 0": {"r²SCAN": 0.13, "HSE06": 0.22, "DD-PBE0": 0.2, "HISS": 0.14, "HSE06, relaxed": 0.23}, "from charge +2 to 0": {"r²SCAN": 0.09, "HSE06": -0.14, "DD-PBE0": -0.53, "HISS": -0.66, "HSE06, relaxed": -0.16}}, "notes": ["At charge 0, the film doesn't go back once the defect is undone, but in r²SCAN stays 0.27 eV over where it began.", "In DD-PBE0 and HISS, the other charge is the stable one after that hop."], "note_on_the_runs": "A run of rough relaxations has up to four, with the time of all and the steps of the longest.", "run_times": ["rough r²SCAN relaxations of a search, in our DFT code, 36 runs (171 to 172 atoms): 64 to 801 s each on 8 vCPUs (AMD EPYC, Intel Xeon).", "relaxations with a learned potential, and not DFT, 2 runs (172 atoms): 7 to 9 s each on one shared H100.", "r²SCAN relaxation and single point, in our DFT code, 3 runs (171 to 172 atoms): 209 to 336 s each on 8 vCPUs (AMD EPYC).", "single points in HSE06, DD-PBE0, HISS, with the search for lower states, in our DFT code, 3 runs (171 to 172 atoms): 39 to 63 s each on one H200.", "HSE06 relaxation and single point, in our DFT code, 3 runs (171 to 172 atoms): 27 to 29 s each on one H200.", "r²SCAN force constants by finite differences, in our DFT code, 3 runs (171 to 172 atoms): 213 to 631 s each on 8 vCPUs (AMD EPYC).", "the molecule O₂ in each method, in our DFT code (2 atoms): 291 s on 8 vCPUs (AMD EPYC).", "the molecule H₂ in each method, in our DFT code (2 atoms): 179 s on 8 vCPUs (AMD EPYC).", "r²SCAN relaxation and single point, in our DFT code (171 atoms): 13 s on one H200.", "single points in r²SCAN, HSE06, DD-PBE0, HISS, with the search for lower states, in our DFT code (171 atoms): 138 s on one H200.", "single points in HSE06, with the search for lower states, in our DFT code (171 atoms): 36 s on one H200."]}